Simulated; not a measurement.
{"formula": "EuGaSnH", "space_group": "P3m1", "property": "band gap", "method": {"name": "HSE06, without phonons or spin–orbit coupling", "program": "our DFT code", "known_error": "In our tests on three rock-salt chalcogenides of divalent europium, HSE06's gap was 1 to 1.5 eV narrower than the measured one, and we have no test on its other compounds."}, "notes": ["The least direct gap is taken within one spin.", "With divalent europium this gap depends on the code: VASP's is usually about 0.3 eV narrower than our DFT code's.", "HSE06 with spin–orbit coupling isn't set up here for magnets.", "Spin–orbit coupling, which is left out, may change this gap.", "The remaining notes are on the crystal's structure and ground state.", "r²SCAN can make the volume of a compound of divalent Eu 5% too small. It also binds trivalent Eu too weakly, by about 0.6 eV for each Eu atom beyond its usual error, in our test against measurement.", "r²SCAN can choose the wrong magnetic order in a metal."], "caution": "The crystal's structure or ground state is in some doubt; see the notes after the results.", "values": {"band_gap_eV": 0.41, "gap_type": "indirect", "valence_top_at": "A", "conduction_bottom_at": "K", "least_direct_gap_eV": 1.11, "least_direct_gap_at": "A", "band_gap_with_spin_orbit_eV": null}, "structure": {"cell": {"a": 4.409, "c": 4.975}, "sites": [["Eu", "1a", 0, 0, 0], ["Ga", "1b", "1/3", "2/3", 0.3952], ["Sn", "1c", "2/3", "1/3", 0.5462], ["H", "1b", "1/3", "2/3", 0.048]], "relaxed_in": "r²SCAN", "starting_structure": "a calculated one, made by putting other elements into a structure from the Materials Project or the Crystallography Open Database and relaxing it with the learned potential PET-OMat"}, "ground_state": {"method": "r²SCAN", "program": "our DFT code", "energy_above_hull_meV_per_atom": 4, "band_gap_eV": 0.0, "band_gap_with_spin_orbit_eV": 0.0, "magnetic_order": "ferromagnetic", "kind_of_order_is_decided_in_this_method": false}, "notes_on_the_results": {"notes": ["Both edges belong to the majority spin.", "The remaining notes are on the crystal's structure and ground state.", "The magnetic order is undecided, since the lowest states are too close to rank with confidence.", "The gap depends on the order: in r²SCAN and on the same k-points, another state, with opposed spins and no net moment, has a gap of 0.22 eV.", "r²SCAN puts europium's filled 4f states too high, which often closes a gap, and then makes its magnetic order unreliable. In that functional the crystal's electrons nearly fill whole bands, so the real one may well be a semiconductor.", "Spin–orbit coupling takes the ground state's density of states at the Fermi level from 0.02 to 0.04 per eV per atom."]}, "run_times": {"this_property": ["Our DFT code, HSE06 single point with band energies (4 atoms, 180 k-points, bands at 2 k-points, spin-polarised): 27 s on 16 vCPUs (Intel Xeon).", "Our DFT code, PBEsol+U single point (4 atoms, 36 k-points, spin-polarised): 5 s on 4 vCPUs (Intel Xeon).", "Our DFT code, HSE06 single point (4 atoms, 180 k-points, spin-polarised): 19 s on 16 vCPUs (Intel Xeon).", "Together these used 13 vCPU-minutes."]}}